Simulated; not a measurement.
{"formula": "Sr2Pd2In", "space_group": "Immm", "property": "optical response and colour of a metal", "method": {"name": "r²SCAN", "program": "dft", "known_error": "In our tests on 21 metals, its reflectance near 633 nm missed the measured one by 4 percentage points in the median, but by 19 to 28 in copper, TiN and AuAl₂, and in an earlier test by 38 in VN."}, "notes": ["The spectrum is that of independent particles, without local fields or spin–orbit coupling. The free electrons' damping isn't calculated, but taken as 0.1 eV. The transitions between bands are smeared by 0.1 eV, and their lifetimes, which would smooth peaks and dips, are left out.", "A reflectance is a flat surface's at normal incidence, and the colour is that of its mirror reflection in daylight. They and ε are means over polarisations. The film is free-standing and has that mean ε, and the sunlight is AM1.5G. The sphere is far smaller than the wavelength, and a value for a range is a mean over photon energy.", "These are the figures of the magnetic order that is given, and can change much with that order. The plasma energy and colour can be far off if the moments are false.", "The lowest plasmon is taken as the first energy at which ε₁ rises through zero with an ε₂ under 2, or under 5 if that zero is sharp. The strongest peak of energy loss can lie far higher."], "caution": "The crystal's structure or ground state is in some doubt; see the notes after the results.", "values": {"unscreened_plasma_energy_of_free_electrons_eV": 4.11, "least_unscreened_plasma_energy_over_polarisations_eV": 2.63, "polarisation_of_plasmon_and_onset": "along a", "lowest_plasmon_eV": 6.8, "interband_onset_eV": null, "reflectance_percent": {"450 nm": 42, "550 nm": 53, "633 nm": 57, "650 nm": 58}, "permittivity_at_633_nm": {"ε1": -5.5, "ε2": 9.3}, "interband_ε2": {"0.5 eV": 63, "0.75 eV": 40, "1 eV": 25, "1.25 eV": 19, "1.5 eV": 14, "2 eV": 8.8, "3 eV": 6.4, "5 eV": 3.4}, "plasmonic_quality_−ε1/ε2_at_633_nm": 0.6, "colour_CIELAB": {"L*": 78, "a*": -1, "b*": 10, "C*": 10}, "sunlight_absorbed_by_an_opaque_piece_percent": 39, "daylight_through_a_10_nm_film_percent": 45, "width_of_hyperbolic_range_eV": 0.0, "absorption_of_a_small_sphere_in_water_um2_per_um3": {"400 to 700 nm": 31, "700 to 1350 nm": 6.6}, "mean_interband_ε2_from_800_to_2500_nm": 30}, "structure": {"cell": {"a": 4.541, "b": 5.983, "c": 9.499}, "sites": [["Sr", "4i", 0, 0, 0.3012], ["Pd", "4g", 0, 0.2605, 0], ["In", "2b", 0, 0.5, 0.5]], "relaxed_in": "r²SCAN", "starting_structure": "a guess, made by putting other elements into a known structure and scaling its cell"}, "ground_state": {"method": "r²SCAN", "program": "dft", "energy_above_hull_meV_per_atom": 26, "magnetic_order": "ferromagnetic", "kind_of_order_is_decided_in_this_method": false}, "notes_on_the_results": {"notes": ["The free electrons' plasma energy is 4.11 eV (5.5 along a, 3.7 along b and 2.6 along c). The plasmon is given for light polarised along a, where the crystal conducts best. With the transitions between bands, the lowest plasmon lies at 6.80 eV, where that polarisation's ε₁ rises through zero and ε₂, with the free electrons' part, is 1.6. By axis, the lowest plasmons are: 6.80 eV along a, none under 8 eV (a zero at 6.07 eV is too damped) along b and none under 8 eV (a zero at 0.40 eV is too damped) along c.", "For light polarised along a, the ε₂ of the transitions between bands is already over 1 at 0.3 eV, the lowest energy that is looked at, so no onset is given. A clear window, in which it stays under 1 just above the plasmon, is looked for only where the plasmon lies under 5 eV.", "At 633 nm, by axis, ε is −10 + 7.4i along a, −5.5 + 12i along b and −0.91 + 8.8i along c. Depending on the polarisation, it reflects 72% along a, 57% along b and 42% along c, a contrast of 30 points.", "The absorption of a small sphere of it in water has no strong, clear peak between 0.5 and 5 eV, but rises to 97 μm² per μm³ by 5 eV. The sphere's plasmon needs ε₁ near −3.5 and a small ε₂.", "From 2.58 eV to 4.22 eV, ε₁ is negative for one polarisation and positive for another, and that is the widest of several such stretches. But to count as hyperbolic it has to be larger in size than ε₂ in both, and no such range is 0.05 eV wide. Within that stretch it comes nearest at 3.88 eV, where ε is −1.1 + 4.7i along a, −2.8 + 3.6i along b and 3.7 + 6.8i along c.", "The remaining notes are on the crystal's structure and ground state.", "The crystal lies 26 meV per atom above another structure of this formula, a measured one (COD 7222639) in space group C2/c.", "DFT often gives a metal weak moments that the real one lacks, so this one's may not be real."]}, "run_times": {"this_property": ["r²SCAN single point with independent-particle optics (5 atoms, 784 k-points, 392-point k-mesh for the optics, 93 bands, k·p interpolation between the k-points, spin-polarised): 4.4 min on 4 vCPUs (Intel Xeon)."]}}